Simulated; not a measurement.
{"formula": "C10H18N2S2", "space_group": "C2/c", "property": "relaxed structure and formation energy", "method": {"name": "r²SCAN+rVV10", "program": "dft", "known_error": "On molecular and organic crystals with hydrogen in our tests, none with a Hubbard U, it put 14 formation energies 0.1 eV per atom below their measured enthalpies, and made volumes 5% too small, on average. Its competing phases and elements may have used any of our builds. Put on one zero, their energies agreed within 0.13 meV per atom in nine of ten, but about one magnetic run in fifty ended in another state."}, "notes": ["The hull is built from a list of measured and predicted phases of these elements, in the same method. Most of those were relaxed by a learned potential and then loosely by DFT, which in a few left the potential's cell as it was.", "The formation energy leaves out zero-point energy, which matters with so much hydrogen.", "The cohesive energy is relative to free atoms, and not to free molecules.", "An organic compound can lie far above the hull and still keep, since its bonds change only over high barriers.", "The groups are judged by their atoms' distances, and leave out bonds to metals.", "A label such as C1 counts that element's sites, in the structure's order.", "The formation energy is relative to graphite, H₂ molecules, N₂ molecules and orthorhombic S₈.", "Our list of phases has no other structure of this formula, so none was compared."], "caution": "Some of these results are doubtful; see the notes after them.", "structure": {"cell": {"a": 17.688, "b": 7.072, "c": 9.41, "beta": 93.62}, "sites": [["C", "8f", 0.0378, 0.0258, 0.2159], ["C", "8f", 0.0406, 0.3573, 0.2785], ["C", "8f", 0.1473, 0.3271, 0.0355], ["C", "8f", 0.1524, 0.2089, 0.1711], ["C", "8f", 0.2071, 0.2908, 0.2864], ["H", "8f", 0.0441, 0.3576, 0.395], ["H", "8f", 0.0692, 0.4824, 0.2414], ["H", "8f", 0.1078, 0.2646, -0.0453], ["H", "8f", 0.1294, 0.4718, 0.0566], ["H", "8f", 0.1697, 0.0656, 0.1453], ["H", "8f", 0.1929, 0.4372, 0.3107], ["H", "8f", 0.2066, 0.208, 0.3844], ["H", "8f", 0.2031, 0.3362, -0.0071], ["H", "8f", 0.2646, 0.2896, 0.2505], ["N", "8f", 0.0766, 0.1875, 0.2253], ["S", "8f", 0.0665, 0.1682, 0.6336]], "relaxed_in": "r²SCAN+rVV10", "before_relaxation": {"source": "a measured one from the Crystallography Open Database", "space_group": "C2/c", "cell": {"a": 18.53, "b": 7.092, "c": 9.784, "beta": 97.34}, "sites": [["C", "8f", 0.0369, 0.0037, 0.2251], ["C", "8f", 0.0386, 0.3329, 0.2824], ["C", "8f", 0.1477, 0.2808, 0.0707], ["C", "8f", 0.1492, 0.1824, 0.2074], ["C", "8f", 0.1969, 0.2756, 0.3234], ["H", "8f", 0.0407, 0.3377, 0.3819], ["H", "8f", 0.0635, 0.443, 0.2527], ["H", "8f", 0.1161, 0.2139, 0.0019], ["H", "8f", 0.1302, 0.4074, 0.0781], ["H", "8f", 0.1683, 0.0551, 0.1969], ["H", "8f", 0.1828, 0.4052, 0.33], ["H", "8f", 0.1917, 0.212, 0.4082], ["H", "8f", 0.196, 0.284, 0.0448], ["H", "8f", 0.2467, 0.2691, 0.3063], ["N", "8f", 0.0741, 0.1627, 0.2423], ["S", "8f", 0.0664, 0.1908, 0.6529]]}}, "values": {"formation_energy_eV_per_atom": -0.108, "energy_above_hull_meV_per_atom": 125, "cohesive_energy_eV_per_atom": 4.32, "band_gap_eV": 1.85, "gap_is_direct": false, "least_direct_gap_eV": 1.88, "density_g_per_cm3": 1.3, "volume_Å3_per_atom": 9.18, "magnetic_order": "none", "covalent_groups_of_non_metals_per_formula_unit": {"C10H18N2S2": 1}, "dimensions_of_bonding": 0, "is_polar": false, "nearest_neighbours_Å": {"C–H": 1.09, "C–N": 1.33, "C–S": 1.67}, "neighbours": {"C1": "1 N at 1.33 Å, 1 C at 1.52 Å and 1 S at 1.67 Å", "C2": "2 H at 1.09 Å (109° apart), 1 N at 1.46 Å and 1 C at 1.50 Å (N–C–C 108°)", "C3 and C5": "3 H at 1.09 Å and 1 C at 1.52 Å", "C4": "1 H at 1.09 Å, 1 N at 1.47 Å and 2 C at 1.52 Å", "H1, H2, H3, H4, H5, H6, H7, H8 and H9": "1 C at 1.09 Å", "N": "3 C (1 at 1.33, 1 at 1.46 and 1 at 1.47 Å)", "S": "1 C at 1.67 Å"}, "lowest_mixture_of_other_formulas": [{"formula": "CH4", "space_group": "I-43m", "share_of_atoms": 0.391, "formation_energy_eV_per_atom": -0.258, "structure_is_from": "the Materials Project"}, {"formula": "(NH4)2S", "space_group": "Fm-3m", "share_of_atoms": 0.258, "formation_energy_eV_per_atom": -0.377, "structure_is_from": "OQMD"}, {"formula": "C", "share_of_atoms": 0.234}, {"formula": "(NH4)2S5", "space_group": "P2_1/c", "share_of_atoms": 0.117, "formation_energy_eV_per_atom": -0.3, "structure_is_from": "the Materials Project"}], "energy_above_that_mixture_meV_per_atom": 125}, "measured": ["Measured at an unlisted temperature: a = 18.530 Å, b = 7.092 Å, c = 9.784 Å and β = 97.34° (Perera and Basu, Dalton Transactions, 2009; COD 7001502). The relaxed volume is 7.9% smaller. In the measured cell, the relaxed fractional coordinates put the farthest atom 0.69 Å from its measured place."], "notes_on_the_results": {"notes": ["DFT reaches this structure both by itself and after a learned potential has taken the relaxation's first steps. No distortion of lower symmetry was looked for, except any that an order of spins or orbitals brings, so the crystal may be unstable against one.", "The crystal's relaxation moved far from the starting structure.", "Its volume ends 8% smaller than in the measured structure from which it began. The calculation leaves out thermal and zero-point expansion.", "The strongest bonds, judged by their lengths, form separate C₁₀H₁₈N₂S₂ groups, and the shortest contact between those is H–H at 2.06 Å. Between atoms other than H it is C–S at 3.60 Å.", "No moments survive from a start with parallel spins.", "The band gap is indirect, from a point near k = (0, 0.21, 0) to the zone-boundary point k = (1, 0, 0). The least direct gap lies at the zone-boundary point k = (1, 0, 0). Here k is in the reciprocal axes of the conventional cell.", "In our tests on crystals of molecules, so narrow a gap in r²SCAN+rVV10 was typically 25 to 40% narrower than HSE06's, which may itself be too narrow."]}, "run_times": {"relaxation_and_ground_state": ["The learned potential PET-MAD, first guess at the structure, which DFT may not use (64 atoms): 41 s on 4 vCPUs (AMD EPYC).", "r²SCAN+rVV10 single point, 2 runs (64 atoms, 16 k-points, spin-polarised): 11 to 12 s each on 16 vCPUs (AMD EPYC).", "r²SCAN+rVV10 relaxation, 5 runs (64 atoms): from 8 s (15 k-points, 3 steps) to 29 s (16 k-points, 18 steps) on 16 vCPUs (AMD EPYC), summing to 85 s.", "r²SCAN+rVV10 single point with band energies, 2 runs (64 atoms, 24 k-points): 12 s (bands at 15 k-points) and 17 s (bands at 51 k-points) on 16 vCPUs (AMD EPYC).", "Together these used 39 vCPU-minutes."]}}